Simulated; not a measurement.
{"formula": "HgGa4Sb4Te", "space_group": "R3m", "property": "point defect", "of": {"defect": "Ga vacancy", "site": ["Ga", "3a", 0, 0, 0.196]}, "method": {"name": "HSE06 supercell at one k-point, with the atoms held where r²SCAN+rVV10 left them after a search in PBEsol, and corrected for its size", "program": "VASP 6.6.1, with our DFT code for the band gap and the permittivities, our DFT code for the step to the valence-band top, and pydefect 0.10.1 for the correction", "known_error": "This sort of defect wasn't checked systematically, but donors' levels deeper than 0.1 eV were 0.3 eV from measured ones on average, and anion vacancies' 0.5 eV. Any check of this hybrid's levels against measurement, here or in the notes, used r²SCAN's step from the supercell's highest filled level to the valence-band top. None was repeated with the hybrid's own step, which is used here. That step is calculated in our DFT code, and is taken to be the same in VASP."}, "notes": ["At a charge of −1 or above, the vacancy's holes can bond the anions around it in many ways. So further starting structures brought those anions together, or moved one towards the empty site. The most promising new structures, if any, were also relaxed in r²SCAN+rVV10, and count where it finds them clearly lower. A still lower one isn't ruled out.", "A shallow level's depth isn't the hybrid's own, since the model takes its mass and permittivity from the study in r²SCAN.", "The remaining notes are on the crystal's structure and ground state.", "Without spin–orbit coupling, a narrow gap in r²SCAN+rVV10 of a compound of Sb, Te, Hg or Tl can be too wide as well as too narrow.", "With spin–orbit coupling a gap in r²SCAN+rVV10 is usually too narrow, so it needn't be nearer the real one than the gap without."], "caution": "Some of these results are doubtful; see the notes after them.", "structure": {"cell": {"a": 4.352, "c": 54.059}, "sites": [["Hg", "3a", 0, 0, 0], ["Ga", "3a", 0, 0, 0.196], ["Ga", "3a", 0, 0, 0.3993], ["Ga", "3a", 0, 0, 0.594], ["Ga", "3a", 0, 0, 0.7976], ["Sb", "3a", 0, 0, 0.0502], ["Sb", "3a", 0, 0, 0.245], ["Sb", "3a", 0, 0, 0.4483], ["Sb", "3a", 0, 0, 0.8466], ["Te", "3a", 0, 0, 0.6425]], "relaxed_in": "r²SCAN+rVV10", "starting_structure": "a calculated one, made by putting other elements into a structure from the Materials Project or the Crystallography Open Database and relaxing it with the learned potential PET-OMat"}, "values": {"host_band_gap_eV": 0.57, "stable_charges": null, "transition_levels": [{"charges": "0/-1", "above_valence_band_eV": 0.02, "below_conduction_band_eV": 0.55, "kind": "shallow acceptor"}, {"charges": "-1/-2", "above_valence_band_eV": null, "below_conduction_band_eV": null}, {"charges": "-2/-3", "above_valence_band_eV": null, "below_conduction_band_eV": null}]}, "ground_state": {"method": "r²SCAN+rVV10", "program": "our DFT code", "energy_above_hull_meV_per_atom": 15, "magnetic_order": "none"}, "notes_on_the_results": {"notes": ["Charges from +1 to −3 were calculated, in a supercell of 70 atoms whose images lie 11.5 Å apart. There, at one mean-value k-point, away from Γ, VASP relaxed 23 defect structures with PBEsol, and then, with r²SCAN+rVV10, the best at each charge that the defect held. A relaxation stops, often at its first step in the second functional, once it is predicted to gain under 4 meV more in the first or 8 meV in the second, and that gain is counted. One that runs out of steps may have up to 50 meV left. The size correction (after Kumagai and Oba) uses a static permittivity of 15.3 to 15.4 by axis, from our DFT code's perturbation theory with r²SCAN. That functional gives this crystal a direct gap of only 0.22 eV, so the permittivity is a rough one, from a coarse k-mesh that avoids the points of high symmetry. Of three sites it is on the one that is lowest at a charge of −3, by 0.13 and 0.17 eV in PBEsol. Its other charges were started only there, and on another site its levels may differ. Of the four sites that Ga has, only three were calculated.", "VASP then ran HSE06 on four of the defect's structures and on the perfect cell, with the atoms held. Those are the states that were stable in r²SCAN or might become so, and the hybrid hasn't tested any other charge. The valence-band top is the perfect cell's highest level, moved by HSE06's own step from its k-point to the true top, and the gap of 0.6 eV is HSE06's by our DFT code. Spin–orbit coupling is left out, and may narrow that gap by up to a few tenths of an eV. The step from the perfect cell's highest filled level to the valence-band top is 0.25 eV, by two HSE06 runs in our DFT code on r²SCAN+rVV10's structures: the perfect supercell at its one k-point, and the crystal's own cell on a k-mesh. Having only one k-point shifts that level, usually downwards through the exact exchange, and counting the step from it cancels that error.", "A carrier is widely spread in the hybrid. In so small a cell its exchange with itself and the size correction then make its level too deep, so that isn't settled. In our tests such acceptors came out 0.15 to 0.35 eV deeper than measured.", "A hybrid can put a charge's structures and spins in another order than r²SCAN+rVV10 does, and tends to favour bonds between anions. So any other one that r²SCAN+rVV10 had relaxed was to be repeated too, if by r²SCAN+rVV10's differences of energy it would come within 0.2 eV of being stable in HSE06, or within 0.8 eV where it has more such bonds than r²SCAN+rVV10's choice. That added one run, at a charge of −1, but that changes none of the stable states.", "The level (0/−1) is shallow: no deeper state of its hole was found, and a hydrogen-like model with a calculated band mass of 0.36 free-electron masses binds it by roughly 0.021 eV. No positive state was found to be stable in the gap (though the crossing (+1/−1) lies only 0.10 eV inside the valence band).", "At a charge of −3, its 4 nearest Sb (at first 2.66 Å away) move about 0.35 Å inwards. At a charge of −2, with one unpaired electron and 37% of the atoms' spin on two Sb, its 4 nearest Sb (at first 2.66 Å away) move about 0.35 Å inwards. At a charge of −1, its 4 nearest Sb (at first 2.66 Å away) move about 0.3 Å inwards.", "At a charge of −1 and −2 a carrier has a wide orbital, which in so small a cell gains up to 0.06 eV too much by exchange with itself, so it may be bound that much less.", "Separate calculations, on this crystal or similar ones, suggest that, at a charge of −3, the vacancy may have a lower structure than this search found, in which an atom of another element has left its own site for the empty one. So the values that this is estimated to change most aren't given, and others may be off by some tenths of an eV. The other values and notes are for the structures that were found, which may persist behind a barrier that wasn't calculated."]}, "run_times": {"this_property": ["Our DFT code, r²SCAN single point, 2 runs (10 atoms): 8 s (49 k-points) and 14 s (169 k-points) on 4 vCPUs (AMD EPYC).", "Our DFT code, r²SCAN single point with band energies, 3 runs (10 atoms, 100 k-points): from 12 s (bands at 3 k-points) to 18 s (bands at 55 k-points) on 4 vCPUs (AMD EPYC), summing to 47 s.", "Our DFT code, HSE06 single point with band energies, 2 runs (10 atoms, 64 k-points, bands at 3 k-points): 2.3 to 2.4 min each on 16 vCPUs (AMD EPYC).", "Our DFT code, r²SCAN single point with band energies (10 atoms, 100 k-points, bands at 4 k-points): 12 s on 4 vCPUs (Intel Xeon 6975P-C).", "Our DFT code, r²SCAN DFPT permittivity and Born charges with their ground state (10 atoms, 25 k-points): 5.8 min on 4 vCPUs (AMD EPYC 9R45).", "Our DFT code, r²SCAN DFPT Γ-point phonons with their ground state (10 atoms, 25 k-points): 52 min on 4 vCPUs (Intel Xeon 6975P-C).", "pydefect, finite-size charge corrections, 30 runs: 2 to 3 s each on 4 vCPUs, summing to 66 s.", "Our DFT code, HSE06 single point of the perfect supercell for the step to the valence-band top (70 atoms, 1 k-point): 95 s on 16 vCPUs (Intel Xeon).", "Our DFT code, HSE06 single point with band edges for the step to the valence-band top (10 atoms, 98 k-points): 71 s on 16 vCPUs (Intel Xeon).", "Its runs, timed or not, include those on the perfect crystal, and the semilocal search for the defect's structures."]}}